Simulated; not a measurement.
{"formula": "Cs3AgHg2F9", "space_group": "P-3m1", "property": "band gap", "method": {"name": "HSE06, without phonons or spin–orbit coupling", "program": "dft", "known_error": "In our tests HSE06 left no gap in two magnets that are measured to have one of about 1 eV or more."}, "notes": ["The calculation keeps the crystal's symmetry, so it could miss a gap that needs orbitals or charges to order, or atoms to pair.", "The remaining notes are on the crystal's structure and ground state.", "Without a U, r²SCAN can turn an insulating oxide or halide with moments into a metal.", "r²SCAN can give a metal moments that are too large, or that the real one lacks, and can choose the wrong order."], "caution": "The crystal's structure or ground state is in some doubt; see the notes after the results.", "structure": {"cell": {"a": 6.407, "c": 7.855}, "sites": [["Cs", "1a", 0, 0, 0], ["Cs", "2d", "1/3", "2/3", 0.3351], ["Ag", "1b", 0, 0, 0.5], ["Hg", "2d", "1/3", "2/3", 0.8281], ["F", "3e", 0.5, 0, 0], ["F", "6i", 0.1646, 0.8354, 0.6634]], "relaxed_in": "r²SCAN", "starting_structure": "a calculated one from the Alexandria database"}, "values": {"band_gap_eV": 0.0, "sizes_of_the_largest_moments_within_atomic_spheres_μB": {"Ag": 0.52}}, "ground_state": {"method": "r²SCAN", "program": "dft", "energy_above_hull_meV_per_atom": 16, "band_gap_eV": 0.0, "band_gap_with_spin_orbit_eV": 0.0, "magnetic_order": "antiferromagnetic", "kind_of_order_is_decided_in_this_method": false}, "notes_on_the_results": {"notes": ["The remaining notes are on the crystal's structure and ground state.", "The magnetic order is undecided, since the lowest states are too close to rank with confidence.", "The Ag ions lie on a symmetry axis and, by a rough count from the net moment, may have their d level partly filled, and no run started from a Jahn–Teller distortion that alternates from ion to ion. So r²SCAN could have missed a gap that needs such a distortion, or an order of the orbitals or charges.", "The ground state's Fermi level lies about 0.2 eV below a gap of about 1.2 eV, with 2 holes between them for every 30 atoms."]}, "run_times": {"this_property": ["HSE06 single point with band energies, 2 runs (30 atoms, 36 k-points, bands at 4 k-points, spin-polarised): 7.8 to 8.8 min each on 32 vCPUs (Intel Xeon).", "PBEsol+U single point, 6 runs (30 atoms, 9 k-points, spin-polarised): 14 to 28 s each on 4 vCPUs (Intel Xeon), summing to 2.4 min.", "PBEsol+U search for the lowest filling of the orbitals (30 atoms, 9 k-points, spin-polarised, light settings): 19 s on 4 vCPUs (Intel Xeon).", "Together these used 9.1 vCPU-hours."]}}